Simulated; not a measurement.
{"formula": "Pb4GaSb3O13", "space_group": "R3m", "property": "spin–orbit splittings at the band edges", "method": {"name": "r²SCAN with spin–orbit coupling", "program": "dft", "known_error": "In our tests on 11 semiconductors with no atom heavier than tellurium, r²SCAN's split-off energies were typically 5% under the measured ones (in Carrier and Wei, arXiv:cond-mat/0403409), while its gaps are usually too narrow, and its spin splittings have had only one test against measurement (Sakano et al., arXiv:1205.3005)."}, "notes": ["The bands, and so the gap, were made self-consistent with spin–orbit coupling, with no atom moved.", "Coordinates of k are in the reciprocal axes of the conventional cell.", "The remaining notes are on the crystal's structure and ground state.", "The gap in r²SCAN is typically 20 to 30% too narrow, by our tests.", "With spin–orbit coupling a gap in r²SCAN is usually too narrow, so it needn't be nearer the real one than the gap without."], "structure": {"cell": {"a": 7.444, "c": 17.982}, "sites": [["Pb", "3a", 0, 0, 0], ["Pb", "9b", 0.1643, 0.8357, 0.8365], ["Ga", "3a", 0, 0, 0.5018], ["Sb", "9b", 0.1662, 0.8338, 0.336], ["O", "3a", 0, 0, 0.1261], ["O", "9b", 0.1306, 0.8694, 0.4415], ["O", "9b", 0.132, 0.868, 0.6928], ["O", "9b", 0.2007, 0.7993, 0.2296], ["O", "9b", 0.203, 0.797, 0.9801]], "relaxed_in": "r²SCAN", "starting_structure": "a calculated one from the Materials Project"}, "values": {"r²SCAN_gap_without_the_coupling_eV": 1.61, "r²SCAN_gap_with_the_coupling_eV": 1.49, "valence_top_at": "near k = (0, 0.58, 0.42)", "conduction_bottom_at": "Γ", "valence_spin_splitting_meV": 1, "conduction_spin_splitting_meV": 0, "conduction_spin_splitting_coefficient_α_eV_Å": "under 0.05"}, "ground_state": {"method": "r²SCAN", "program": "dft", "energy_above_hull_meV_per_atom": 0, "magnetic_order": "none"}, "notes_on_the_results": {"notes": ["Without the coupling, neither edge is a threefold level that lies clear of the other bands, so no split-off energy is given.", "Spins at the valence edge: the band's two branches lie within 1 meV of each other. The edge is a valley away from the k-points at which time reversal makes them meet, so it has no linear coefficient. Of such points the band comes nearest to the edge at the zone-boundary point k = (0, 0.5, 1), 9.1 meV lower, near which its branches part by 2αk, with α of 0.09 eV Å along [1 0 0] and next to nothing across it.", "Spins at the conduction edge: the band's two branches lie within 1 meV of each other. Near Γ they have no splitting that is linear in k, or one with a coefficient under 0.05 eV Å. The fit gives about 0.044, which is too small to be resolved here."]}, "run_times": {"this_property": ["r²SCAN+SOC single point with band energies (21 atoms, 3×3×3 k-mesh, with a search for the band edges over many further k-points): 53 s on 16 vCPUs (Intel Xeon)."]}}